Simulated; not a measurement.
{"formula": "Mg5Ni6Si", "space_group": "Immm", "property": "electric field gradients and quadrupole couplings", "method": {"name": "r²SCAN", "program": "our DFT code", "known_error": "In our tests on 74 crystals, 83 quadrupole couplings of various elements lay typically 10% from the measured ones, and within 25% four times in five, though small ones can be far off."}, "notes": ["The gradients are for atoms at rest. Vzz is the tensor's principal value of largest size. A coupling is the size of eQVzz/h, for the isotope's tabulated quadrupole moment Q (Stone, IAEA, INDC(NDS)-0833, 2021). A site's number counts its element's sites in the structure's order."], "caution": "Some of these results are doubtful; see the notes after them.", "structure": {"cell": {"a": 4.207, "b": 5.94, "c": 12.64}, "sites": [["Mg", "2a", 0, 0, 0], ["Mg", "4i", 0, 0, 0.32], ["Mg", "4j", 0.5, 0, 0.163], ["Ni", "4h", 0, 0.2144, 0.5], ["Ni", "8l", 0, 0.2728, 0.1516], ["Si", "2d", 0.5, 0, 0.5]], "relaxed_in": "r²SCAN", "starting_structure": "a calculated one from the Alexandria database"}, "values": {"sites": {"Mg1": {"Vzz_1e21_V_per_m2": -0.68, "asymmetry": 0.12, "Vzz_axis": "along c", "isotope": "25Mg", "quadrupole_coupling_size_MHz": 3.28, "highest_NQR_line_MHz": 0.981}, "Mg2": {"Vzz_1e21_V_per_m2": 0.42, "asymmetry": 0.72, "Vzz_axis": "along c", "isotope": "25Mg", "quadrupole_coupling_size_MHz": 2.03, "highest_NQR_line_MHz": 0.562}, "Mg3": {"Vzz_1e21_V_per_m2": -0.11, "asymmetry": 0.52, "Vzz_axis": "along a", "isotope": "25Mg", "quadrupole_coupling_size_MHz": 0.52, "highest_NQR_line_MHz": 0.149}, "Ni1": {"Vzz_1e21_V_per_m2": null}, "Ni2": {"Vzz_1e21_V_per_m2": 1.08, "asymmetry": 0.35, "isotope": "61Ni", "quadrupole_coupling_size_MHz": 4.22, "highest_NQR_line_MHz": 2.16}, "Si": {"Vzz_1e21_V_per_m2": -1.11, "asymmetry": 0.86}}}, "ground_state": {"method": "r²SCAN", "program": "our DFT code", "energy_above_hull_meV_per_atom": 86, "magnetic_order": "none"}, "notes_on_the_results": {"notes": ["In 10²¹ V/m², Vzz comes out as +0.21 (asymmetry 0.80) at Ni1. That isn't given as a value, since it changes much with the k-points.", "At Mg3, a coarser mesh of k-points changes the gradient by 8%.", "The gradient at Ni2 is less sure than the known error says. In our repeats of gradients over 0.3 × 10²¹ V/m² that passed our other checks, our DFT code's and VASP's sizes differed by over a quarter at 17 of 48 sites of Ni and 12 of 44 of Ir, against 4% of all others.", "At Ni2 and Si, a coarser mesh of k-points may change the gradient by up to a quarter, or by 0.04 × 10²¹ V/m² where it is small.", "Where the asymmetry is near 1, Vzz's sign and axis say little."]}, "run_times": {"this_property": ["Our DFT code, r²SCAN single point with electric field gradients (12 atoms, 1,125 k-points): 16 s on 16 vCPUs (Intel Xeon).", "Our DFT code, r²SCAN single point with electric field gradients (12 atoms, 540 k-points): 46 s on 4 vCPUs (Intel Xeon).", "Together these used 7.3 vCPU-minutes."]}}